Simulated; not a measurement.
{"formula": "C11H17NO5", "space_group": "P2_1", "property": "orbital make-up of the electronic states", "method": {"name": "r²SCAN+rVV10, with Löwdin's projections of the states", "program": "our DFT code", "known_error": "In our tests on 61 crystals, our DFT code and VASP agreed within 0.05 eV on a centre and 1 point on a share nine times in ten, but another choice of orbitals often changes a share by 10 to 60% of itself, and typically moves a centre by 0.1 eV, or by 0.3 for an early metal's d and 0.7 for a metal's p."}, "notes": ["Our DFT code projects the states on free atoms' orbitals, made orthogonal by Löwdin's method, and our own script averages over energy, so counts and shares are approximate.", "A shell's centre is the mean energy of the middle 80% of its filled states, over all its element's atoms, and its marks are the means around their 10% and 90% points. Its count includes its share of the bonds, so a formally empty shell has one too.", "Energies are from the valence-band top, and states are counted down to −12 eV. A shell may have gaps between its marks, so its centre is a mean and needn't be a level. Weight in a distant band can pull a mark far out, and the centre too.", "The shares of the highest filled and the lowest empty state are means over any states that are degenerate with them. Those within 0.3 eV can differ, since a flatter band nearby can outweigh that state.", "The rest of the states lies in shells that aren't named, such as most elements' outer s, or in no orbital, as between the atoms.", "The remaining notes are on the crystal's structure and ground state.", "In a crystal of molecules, the gap in r²SCAN+rVV10 was typically 35 to 45% narrower than by G₀W₀ in our tests."], "caution": "Some of these results are doubtful; see the notes after them.", "structure": {"cell": {"a": 6.813, "b": 8.656, "c": 10.325, "beta": 104.17}, "sites": [["C", "2a", 0.0224, 0, 0.1087], ["C", "2a", 0.0395, 0.3609, 0.5762], ["C", "2a", 0.0655, 0.6128, 0.819], ["C", "2a", 0.2224, 0.5088, 0.2738], ["C", "2a", 0.2506, 0.9767, 0.1681], ["C", "2a", 0.2559, 0.7917, 0.3483], ["C", "2a", 0.3149, 0.6643, 0.2583], ["C", "2a", 0.3231, 0.8479, 0.0897], ["C", "2a", 0.3675, 0.1225, 0.1538], ["C", "2a", 0.372, 0.7775, 0.4928], ["C", "2a", 0.3851, 0.059, 0.7875], ["H", "2a", -0.0009, 0.5432, 0.9933], ["H", "2a", 0.0178, 0.9794, 0.4378], ["H", "2a", 0.0077, 0.3016, 0.4799], ["H", "2a", 0.0567, 0.3899, 0.8943], ["H", "2a", 0.0582, 0.515, 0.2468], ["H", "2a", 0.2023, 0.3629, 0.6193], ["H", "2a", 0.2361, 0.106, 0.7854], ["H", "2a", 0.2708, 0.4252, 0.2092], ["H", "2a", 0.272, 0.47, 0.3771], ["H", "2a", 0.2667, 0.8649, 0.9824], ["H", "2a", 0.319, 0.6772, 0.5384], ["H", "2a", 0.3474, 0.8809, 0.5469], ["H", "2a", 0.3694, 0.942, 0.7469], ["H", "2a", 0.4756, 0.0558, 0.8905], ["H", "2a", 0.4887, 0.8433, 0.1144], ["H", "2a", 0.5103, 0.1374, 0.2314], ["H", "2a", 0.4673, 0.2647, 0.5009], ["O", "2a", 0.0454, 0.7788, 0.3301], ["O", "2a", 0.2408, 0.7063, 0.121], ["O", "2a", 0.3062, 0.9424, 0.307], ["O", "2a", 0.3138, 0.2131, 0.0631], ["O", "2a", 0.4725, 0.1611, 0.7084], ["N", "2a", 0.134, 0.7048, 0.762]], "relaxed_in": "r²SCAN+rVV10", "starting_structure": "a measured one from the Crystallography Open Database"}, "values": {"filled_shells": {"C 2p": {"electrons_per_atom": 2.7, "centre_eV": -4.83, "lower_mark_eV": -8.3, "upper_mark_eV": -1.9}, "H 1s": {"electrons_per_atom": 0.7, "centre_eV": -5.0, "lower_mark_eV": -10.5, "upper_mark_eV": -1.7}, "O 2p": {"electrons_per_atom": 4.5, "centre_eV": -3.41, "lower_mark_eV": -8.1, "upper_mark_eV": -0.3}, "N 2p": {"electrons_per_atom": 3.5, "centre_eV": -2.71, "lower_mark_eV": -4.1, "upper_mark_eV": -2.0}}, "shares_within_0.3_eV_of_the_valence_band_top_percent": {"O 2p": 64, "C 2p": 24, "H 1s": 7, "the rest": 4}, "shares_within_0.3_eV_of_the_conduction_band_bottom_percent": {"C 2p": 59, "O 2p": 32, "H 1s": 1, "the rest": 8}, "shares_of_the_highest_filled_state_percent": {"O 2p": 64, "C 2p": 24, "H 1s": 8, "the rest": 4}, "shares_of_the_lowest_empty_state_percent": {"C 2p": 59, "O 2p": 32, "H 1s": 1, "the rest": 8}}, "ground_state": {"method": "r²SCAN+rVV10", "program": "our DFT code", "energy_above_hull_meV_per_atom": 255, "magnetic_order": "none"}, "notes_on_the_results": {"notes": ["What a shell has below the lowest energy that is counted, as in the 2s bands of N, O and F, is left out, so its count can be short. That limit may run through a band here, so the marks and centres of H 1s may depend on it.", "The remaining notes are on the crystal's structure and ground state.", "Its volume ends 5% smaller than in the measured structure from which it began. The calculation leaves out thermal and zero-point expansion."]}, "run_times": {"this_property": ["Our DFT code, r²SCAN+rVV10 single point with density of states (68 atoms, 36 k-points, 378-point k-mesh for the density of states): 4.6 min on 16 vCPUs (Intel Xeon)."]}}